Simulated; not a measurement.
{"formula": "Fr2RbCrF6", "space_group": "Fm-3m", "property": "magnetic ground state among collinear orders", "method": {"name": "r²SCAN+U (U = 1 eV on Cr)", "program": "dft", "known_error": "On oxides and halides with a U in our tests, it told rightly whether a magnet has a net moment or is an antiferromagnet in 158 of 184, missed measured ordered moments by 0.3 μB on average, and gave an order to 10 of 11 that really have none."}, "notes": ["The moments are spins alone, and a site's is that within a sphere whose radius is about 0.4 of its atom's shortest bond.", "The values with spin–orbit coupling rest on a further run, with no atom moved and the spins started along c. All the others leave it out.", "Nearly all the compounds of Fr from which the hull is built are copies of like elements' compounds, so a missing competing phase is likelier than usual.", "In our tests on five chlorides and bromides, the gap in r²SCAN with a U was up to 1.5 eV too narrow. We have tested no fluoride, whose gap may be several eV too narrow."], "caution": "Some of these results are doubtful; see the notes after them.", "structure": {"cell": {"a": 9.26}, "sites": [["Fr", "8c", 0.25, 0.25, 0.25], ["Rb", "4a", 0, 0, 0], ["Cr", "4b", 0.5, 0.5, 0.5], ["F", "24e", 0.2922, 0, 0]], "relaxed_in": "r²SCAN+U (U = 1 eV on Cr)", "starting_structure": "a guess, made by putting other elements into another crystal's structure, with its cell estimated from like compounds, by learned potentials and a fit to DFT's volumes"}, "values": {"magnetic_order": "ferromagnetic", "kind_of_order_is_decided_in_this_method": false, "net_moment_μB_per_formula_unit": 3.0, "magnetisation_T": 0.18, "site_moments_μB": {"Cr": 2.42}, "with_spin_orbit": {"sizes_of_spin_moments_μB": {"Cr": 2.42}, "net_spin_moment_μB_per_formula_unit": 3.0}, "without_it_on_the_same_k_points": {"sizes_of_spin_moments_μB": {"Cr": 2.42}, "net_spin_moment_μB_per_formula_unit": 3.0}, "list_of_orders": [{"order": "spins opposed in 2/3 of the Cr–Cr pairs at 6.55 Å", "energy_meV_per_magnetic_atom": 0.0}, {"order": "spins opposed in half of the Cr–Cr pairs at 6.55 Å", "energy_meV_per_magnetic_atom": 0.0}, {"order": "parallel spins", "energy_meV_per_magnetic_atom": 0}, {"order": "no moments", "energy_meV_per_magnetic_atom": 3896}]}, "ground_state": {"method": "r²SCAN+U", "program": "dft", "energy_above_hull_meV_per_atom": 0}, "notes_on_the_results": {"notes": ["By their coarse meshes of k-points, the list's energies can be several meV off.", "The lowest orders that were compared lie within 1 meV per magnetic atom of each other, so in this method the crystal would order only below about 10 K, if at all, unless other pairs of spins couple more strongly.", "The magnetic order is undecided, since the lowest states are too close to rank with confidence. One of them has opposed spins and no net moment, and the values are for another.", "No state is clearly lower than this one, of those found from four collinear starts. The list's distances and energies, per Cr, are from rougher runs with fewer k-points, on the structure relaxed from parallel spins. With the full k-points, and relaxed only where that promised a gain, the best other state lies 0.1 meV per Cr lower. That is so slight that parallel spins are shown by convention. In the rougher runs, an opposed order at 0.0 meV per Cr has a gap in r²SCAN+U that is 0.10 eV wider than parallel spins'. In the list, the state at +3896 is a metal."]}}